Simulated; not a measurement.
{"formula": "YPu4O10", "space_group": "I4/m", "property": "electric field gradients and quadrupole couplings", "method": {"name": "r²SCAN+U (U = 1 eV on Pu)", "program": "dft", "known_error": "In our tests on 74 crystals, none a known magnet or with a U, 83 quadrupole couplings lay typically 10% from the measured ones, but small ones can be far off, and in four salts with nearly degenerate d orbitals Fe's Mössbauer splittings were mostly 1.6 to 3 times too large."}, "notes": ["The gradients are for atoms at rest. Vzz is the tensor's principal value of largest size. A coupling is the size of eQVzz/h, for the isotope's tabulated quadrupole moment Q (Stone, IAEA, INDC(NDS)-0833, 2021). A site's number counts its element's sites in the structure's order.", "Spin–orbit coupling is left out, which can move the gradients at and beside Pu. In our tests it moved some heavy elements' by next to nothing, and Bi's in Bi₂Se₃ by over half.", "The gradients are those of the magnetic state, whose order, uneven filling of the orbitals or slight distortion can give a site a gradient or an asymmetry that the structure's symmetry forbids. Where it makes a site's atoms differ, the largest is given. An NQR line leaves out the hyperfine field of that order, which would split it.", "The remaining notes are on the crystal's structure and ground state.", "r²SCAN+U can choose the wrong magnetic order, or give one to a crystal that really has none."], "caution": "Some of these results are doubtful; see the notes after them.", "structure": {"cell": {"a": 8.475, "c": 5.405}, "sites": [["Y", "2a", 0, 0, 0], ["Pu", "8h", 0.2002, 0.3988, 0], ["O", "4d", 0, 0.5, 0.25], ["O", "16i", 0.0997, 0.2042, 0.2527]], "relaxed_in": "r²SCAN+U (U = 1 eV on Pu)", "starting_structure": "a guess, made by putting other elements into another crystal's structure, and relaxing or resizing it with learned potentials"}, "values": {"sites": {"Y": {"Vzz_1e21_V_per_m2": -0.35, "asymmetry": 0.0}, "Pu": {"Vzz_1e21_V_per_m2": null}, "O1": {"Vzz_1e21_V_per_m2": 0.84, "asymmetry": 0.0, "Vzz_axis": "along c", "isotope": "17O", "quadrupole_coupling_size_MHz": 0.521, "highest_NQR_line_MHz": 0.156}, "O2": {"Vzz_1e21_V_per_m2": -1.58, "asymmetry": 0.29, "Vzz_axis": "towards a neighbouring Y", "isotope": "17O", "quadrupole_coupling_size_MHz": 0.979, "highest_NQR_line_MHz": 0.289}}}, "ground_state": {"method": "r²SCAN+U", "program": "dft", "energy_above_hull_meV_per_atom": 9, "magnetic_order": "ferromagnetic"}, "notes_on_the_results": {"notes": ["In 10²¹ V/m², Vzz comes out as +5.26 (asymmetry 0.96) at Pu. That isn't given as a value, since the f shell may be partly filled, and this calculation can't be relied on for which of its orbitals are filled.", "By Löwdin's projections, O1's p orbital along the axis of Vzz holds 1.59 electrons, and the two across it 1.61 each on average; O2's p orbital along the axis of Vzz holds 1.65 electrons, and the two across it 1.60 each on average. These counts move charge from anions to cations, so they compare only between sites with like neighbours, and to about 0.03 electron. In our tests an imbalance of under 0.2 electron followed the gradient poorly.", "At Y, a coarser mesh of k-points may change the gradient by up to a quarter, or by 0.04 × 10²¹ V/m² where it is small.", "Where the asymmetry is near 1, Vzz's sign and axis say little.", "The remaining notes are on the crystal's structure and ground state.", "The ground state's moments on plutonium are the spins alone, without the orbital moments that spin–orbit coupling brings. The real moments on plutonium, and their order, may be quite different, or they may vanish.", "The electrons with a U may settle in several states, and this is the lowest that a search found in this cell.", "The ground state's Fermi level lies about 0.7 eV below a gap of about 0.3 eV, with 1 hole between them for every 15 atoms.", "The crystal comes out as a metal with its U, which suits insulators: a U favours moments, and an order of charges or orbitals that would open a gap can be missed."]}, "run_times": {"this_property": ["r²SCAN+U single point with electric field gradients, 2 runs (15 atoms, spin-polarised): 55 s (1,215 k-points) and 72 s (500 k-points) on 16 vCPUs.", "r²SCAN+U single point (15 atoms, 500 k-points, spin-polarised): 83 s on 16 vCPUs (Intel Xeon).", "Together these used 56 vCPU-minutes."]}}